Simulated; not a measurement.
{"formula": "PbTcBr6", "space_group": "C2/m", "property": "band gap", "method": {"name": "HSE06, without phonons or spin–orbit coupling", "program": "dft", "known_error": "In our one test on a magnet of a 4d or 5d metal HSE06's gap was about 2 eV wider than the measured one, and in 44 magnetic insulators of 3d metals it missed by 0.7 eV on average."}, "notes": ["Whether the gap is direct is judged in the zone of the magnetic cell, which is twice as large as the crystal's primitive cell and folds its bands.", "Spin–orbit coupling, which is left out, may change this gap.", "The remaining notes are on the crystal's structure and ground state.", "r²SCAN+rVV10 can choose the wrong magnetic order, or give one to a crystal that really has none."], "values": {"band_gap_eV": 2.33, "gap_type": "indirect", "least_direct_gap_eV": 2.37, "band_gap_with_spin_orbit_eV": null}, "structure": {"cell": {"a": 8.368, "b": 9.988, "c": 7.453, "beta": 116.74}, "sites": [["Pb", "2a", 0, 0, 0], ["Tc", "2c", 0, 0, 0.5], ["Br", "4i", 0.2741, 0, 0.4438], ["Br", "8j", 0.1346, 0.1782, 0.7661]], "relaxed_in": "r²SCAN+rVV10", "starting_structure": "a calculated one from the Alexandria database"}, "ground_state": {"method": "r²SCAN+rVV10", "program": "dft", "energy_above_hull_meV_per_atom": 51, "band_gap_eV": 1.57, "band_gap_with_spin_orbit_eV": 1.51, "magnetic_order": "antiferromagnetic"}, "notes_on_the_results": {"notes": ["HSE06 with spin–orbit coupling isn't set up here for magnets. The change that the coupling makes in r²SCAN+rVV10 would leave a gap of 2.27 eV, but what it does to this partly filled shell there needn't hold in HSE06."]}, "run_times": {"this_property": ["HSE06 single point with band energies (16 atoms, 18 k-points, bands at 8 k-points, spin-polarised): 78 s on 16 vCPUs (Intel Xeon)."]}}